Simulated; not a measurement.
{"formula": "MgCd3O4", "space_group": "Pmmm", "property": "point defect", "of": {"defect": "interstitial Mg"}, "method": {"name": "HSE06 supercell at one k-point, with the atoms held where r²SCAN left them after a search in PBEsol, and corrected for its size", "program": "VASP 6.6.1, with our DFT code for the band gap and the permittivities, and pydefect 0.10.1 for the correction"}, "notes": ["Charges from +2 to 0 were calculated, in a supercell of 80 atoms whose images lie 10.3 Å apart. There, at one mean-value k-point, away from Γ, VASP relaxed six defect structures with PBEsol, and then, with r²SCAN, the best at each charge that the defect held. A relaxation stops, often at its first step in the second functional, once it is predicted to gain under 4 meV more in the first or 8 meV in the second, and that gain is counted. One that runs out of steps may have up to 50 meV left. The size correction (after Kumagai and Oba) uses a static permittivity of 17 to 71 by axis.", "Only its likeliest places were calculated, so a lower one may have been missed. Only the nearest neighbours are listed, so longer bonds may be left out.", "A shallow level's depth isn't the hybrid's own, since the model takes its mass and permittivity from the study in r²SCAN.", "The remaining notes are on the crystal's structure and ground state.", "The gap of an oxide of Zn, Cd, In or tetravalent Sn in r²SCAN is often half the real one."], "caution": "Some of these results are doubtful; see the notes after them.", "values": {"host_band_gap_eV": 1.29, "stable_charges": [2, 1, 0], "further_charges_may_be_stable": true, "transition_levels": [{"charges": "+2/+1", "above_valence_band_eV": 1.27, "below_conduction_band_eV": 0.01, "kind": "shallow donor"}, {"charges": "+1/0", "above_valence_band_eV": 1.29, "below_conduction_band_eV": 0.0, "kind": "shallow donor"}]}, "structure": {"cell": {"a": 3.233, "b": 4.614, "c": 6.56}, "sites": [["Mg", "1a", 0, 0, 0], ["Cd", "1c", 0, 0, 0.5], ["Cd", "2t", 0.5, 0.5, 0.2448], ["O", "1e", 0, 0.5, 0], ["O", "1g", 0, 0.5, 0.5], ["O", "2s", 0.5, 0, 0.2247]], "relaxed_in": "r²SCAN", "starting_structure": "a calculated one from the Open Quantum Materials Database"}, "ground_state": {"method": "r²SCAN", "program": "our DFT code", "energy_above_hull_meV_per_atom": 66, "magnetic_order": "none"}, "notes_on_the_results": {"notes": ["VASP then ran HSE06 on two of the defect's structures and on the perfect cell, with the atoms held. Those are the states that were stable in r²SCAN or might become so, and the hybrid hasn't tested any other charge. The valence-band top is the perfect cell's highest level, moved by r²SCAN's step from its k-point to the true top, and the gap of 1.3 eV is HSE06's by our DFT code.", "As the Fermi level rises through the gap, the defect's charge goes from +2 to +1, then 0. (+2/+1) is shallow: no deeper state of its electron was found, and a hydrogen-like model with a calculated band mass of 0.19 free-electron masses binds it by roughly 0.013 eV. (+1/0) is shallow: no deeper state of its electron was found, and a hydrogen-like model with a calculated band mass of 0.19 free-electron masses binds it by under 0.01 eV. No negative state was found to be stable in the gap.", "Counting from the valence-band top, the study from r²SCAN's energies, in the same gap, has (+2/+1) shallow, about 0.013 eV from the conduction-band bottom by a hydrogen-like model; (+1/0) shallow, under 0.01 eV from the conduction-band bottom by a hydrogen-like model.", "At a charge of +2, it has 4 O at 1.91 to 1.98 Å, and one Mg atom has moved 0.7 Å away from it.", "In HSE06 some of the charge is in a band at a charge of +1, so that state is left out.", "No run was made at a negative charge, since the search stops where PBEsol shows no level of the defect's own for more electrons, so such a state isn't ruled out.", "These further numbers aren't settled. A state at a charge of +1 isn't counted, since some of the charge is in a band. If it is counted, then by HSE06's own states, at +2 and +1, (+2/+1) lies 0.53 eV inside the conduction band. The energy of so spread an electron depends on the cell. At its one k-point, the perfect crystal's lowest empty level lies 0.98 eV above the conduction-band bottom, and the electron gains up to 0.13 eV by exchange with itself.", "Another form of this crystal is 5 meV per atom lower, so this one may be unstable to a distortion that this supercell can't hold."], "on_the_method": {"known_error": "This sort of defect wasn't checked systematically, but donors' levels deeper than 0.1 eV were 0.3 eV from measured ones on average, and anion vacancies' 0.5 eV."}}, "run_times": {"this_property": ["Our DFT code, r²SCAN single point (8 atoms, 96 k-points): 7 s on 4 vCPUs (Intel Xeon).", "Our DFT code, HSE06 single point with band energies (8 atoms, 144 k-points, bands at 3 k-points): 56 s on 16 vCPUs (Intel Xeon).", "Our DFT code, r²SCAN single point with band energies (8 atoms, 250 k-points, bands at 4 k-points): 12 s on 4 vCPUs (Intel Xeon).", "Our DFT code, r²SCAN DFPT Γ-point phonons, permittivity and Born charges with their ground state (8 atoms, 360 k-points, further k-points of its own for the field's response): 77 s on 16 vCPUs (Intel Xeon).", "Our DFT code, r²SCAN DFPT Γ-point phonons with their ground state (8 atoms, 1,540 k-points): 74 s on 16 vCPUs (Intel Xeon).", "pydefect, finite-size charge corrections, 7 runs: 2 to 3 s each on 4 vCPUs (AMD EPYC), summing to 18 s.", "Its runs, timed or not, include those on the perfect crystal, and the semilocal search for the defect's structures."]}}